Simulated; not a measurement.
{"film": "Mo", "face": "Mo(111)", "precursor": "Mo(C6H6)2", "co_reactants": ["HCOOH"], "abbreviations": {"C6H6": "benzene, C6H6"}, "about": "A calculated cycle of thermal atomic layer deposition (ALD), in growth on one face of the film itself, so it says nothing of nucleation on another material. Its values are calculated, and use a measurement only where they say so. The precursor and the process may never have been tried, and volatility wasn't calculated. * marks an adsorbed species, (g) a gas and (s) a solid. Formulas show which atoms are joined, and no multiple bonds.", "caveat": "In rev-vdW-DF2's tests of this slab with Cl, CO and an adatom, a finer k-mesh than the energies' moved an energy of adsorption by up to 0.03 eV (1.5%), a wider cell (where the site was the same) by 0.010 eV (0.6%), and more held layers by 0.06 eV (3.7%), where the percentages are of those energies' mean size.", "series": ["Thermal ALD on Mo(111) with HCOOH, in which the metal's precursor changes", "Thermal ALD on Mo(111) from Mo(C6H6)2, in which the co-reactant changes", "Thermal ALD from Mo(C6H6)2 and HCOOH, in which the film or its face changes"], "conditions": "Mo(C6H6)2 at 10 Pa for 2 s, then HCOOH at 100 Pa for 10 s, each followed by 5 s in vacuum.", "method": {"slab": "The slab was cut from the crystal at rev-vdW-DF2's lattice (a = 3.149 Å), and is 9.7 Å thick, with its lowest 50% of atoms held. In rev-vdW-DF2 its surface energy is 8% above that of the lowest face that was tried, (110).", "dft": "Plane-wave PAW DFT in our DFT code. Each adsorbed fragment and each step was calculated alone on a slab about 11 to 14 Å wide. Learned potentials proposed poses and paths, and rev-vdW-DF2 gave the structures and the adsorbates' harmonic vibrations. r²SCAN+rVV10, optB88-vdW and RPBE are single points on those. optB88-vdW is close kin to rev-vdW-DF2, so their agreement shows little. RPBE has no dispersion, and can leave a molecule unbound on those structures, which acts as a false barrier to its landing, so its kinetics means little for bulky precursors.", "network": "The steps were listed by rule: the loss of each ligand, the scissions of small fragments, chosen transfers of H and of ligands, and the ways to volatile products. A step outside that list may be faster. A metal complex or silane that any of our cycles doses is taken only in the pose in which it lands, even where a step makes it on the face. Some have a form that is lower by 0.2 to about 2 eV, so such a step can be far too slow. A larger ligand breaks down only by the one or two routes that a rough search with the learned potential PET-MAD found easiest, and takes H in one order. That choice matters: for one Ru precursor, adding other cycles' carbon fragments cut the growth 7 to 600 times, and the precursor's own deposition thousands of times.", "rates": "Harmonic transition-state theory, on the adsorbates' own modes less a saddle's lowest, with those under 50 cm⁻¹ raised to that, and ideal gases with their full entropy. There's no tunnelling, and equivalent paths count once. Diffusion and a molecule's landing in its adsorbed state are assumed to have no barrier. An atom joins or leaves a solid, with no barrier, as a bare adatom. On a flat face a lone one usually lies well above the solid, so the last ligand may leave more easily at a real step or island. A metal atom can also do so with one of the face's O, as at a kink, and in a further run with one halogen. Either can give etching, which may or may not be real. Where DFT's layers of a compound film's own elements, or of Al or Zn, gather into islands, atoms also pass straight between those and the solids, which can speed etching as well as growth, though a step's values are a lone adatom's. Other atoms first have to leave theirs.", "simulation": "Our own mean-field rate equations, with 15 sites a nm² and nothing fitted to measurements, ran from the clean face for up to 100 cycles. Residues can go on building up for thousands, so even a growth that isn't marked as still changing may later fall, or stop. By-products never return, one with a metal, Si or B but no C or H leaves no faster than its vapour pressure in that functional allows (where it isn't also a reactant, and the calculated solids and 100 Pa of O2 can make it up; RPBE's is often many powers of ten above the others', and can give false etching), and the face keeps its structure. In a cycle, residues stay on top and block the face, and a solid that their chemical potentials favour is only noted. The precursor was also run by itself, on the steps that all its cycles on this face share, and once more with its metal's carbides, nitrides, oxides and phosphides free to grow and one atomic layer of the film within reach. Any carbon of its own can also become graphite, with no barrier, in a third such run, and in no other. In those three its own O, and its N except on a nitride, are crowded as its other fragments are. No other solid has a surface of its own, so the model can miss the growth of an oxide that ends a real window. The cycles ended sooner only where they repeated exactly, or were very slow to integrate. Any others are marked as still changing if their deposit varied by over 5% plus 0.005 atoms a nm² in the last 30, unless they swing. A swing's mean can depend on the time steps. Bare foreign adatoms that are under 1e-20 a site name no solid, unless the face also holds islands of them, or bare carbon chains.", "crowding": "A fragment's binding weakens as in DFT's layers of it, or of one with the same two or more atoms other than H, and steeply beyond the densest, which a small cell can make too sharp for a large ligand. Any other, and NH3, is raised by the layer's spreading pressure times its van der Waals footprint, and if it's volatile by at most its binding. Any attraction in DFT's layers is left out, unless single atoms gather into islands. A gas with a calculated vapour pressure counts as volatile above 1e-4 Pa, a sharp switch that can itself start or stop the growth. Only this cycle's own layers lend their curves, so another cycle on this face may crowd the same fragment differently. A molecule that may lie on top of the layer takes almost no room, so one that evaporates slowly can pile up past a layer. A metal complex's saddle is raised as its reactants are, and any other by the mean of its two sides. There are no hydrogen bonds between unlike species, so NH3 and H2O are hindered too much. In 5678 of our rev-vdW-DF2 calculations of a fragment or a saddle in a layer of another, made after this rule was chosen, the mean rise was 0.52 eV, and 0.80 eV by this rule, whose mean error was 0.50 eV (77% of the rises' mean size). 40% of those layers were of O, CO, Cl or F, and 75% on pure metals. A full layer can jam, since a step's products need their whole size in it, which can give a false lack of growth. Growth can be very sensitive to those sizes: making one residue 7% smaller cut one cycle's a hundredfold, and giving fragments that differ only in H their own sizes, in place of one, moved some onsets by over 200 K, in several functionals alike. The model also assumes that H crowds only H, that bare metal atoms crowd only each other, that a co-reactant's own O, N, halogen, Si, B, Al or Zn species crowd only each other (but for O beside a halide or oxide precursor), and that all the rest crowd each other. In DFT's layers those groups do crowd each other. The assumption stands in for a real layer's defects and for reactions on top of it, so the groups' amounts can add up to more than a real face holds. One further run has a single group. Where a layer was calculated in two cells, and its lone fragment binds more strongly in the wider one than in the narrower, that gain is left out, as is any smaller repulsion."}, "checks_against_measurements": ["This model missed our pass mark against published processes (70% of each outcome right, and temperatures within 50 K, better than guessing their median and 75% in order). So did an earlier version, whose cases guided its changes. It ran at its own doses, on flat faces, and is fitted to no case, but wasn't built blind to any. Growth counted, self-limited or not, at any temperature that the paper tried, unless one foreign solid stayed favoured. The figures are rev-vdW-DF2's. Its new cases are too few for a pass. Of 6 processes that grew the metal, it grew it in 3, but all of those are just old cases with one more dose. In 6 that grew an oxide or a nitride, it grew no metal, but nothing else either. For 7 precursors, its temperatures of decomposition were a mean 219 K from the published ones (42% of the absolute temperature; +162 K with its sign), or 120 K (23%; +40 K) if their carbon can become graphite, against 85 K for guessing their median. Many of the published ones are only upper bounds, and one is disputed. On the old cases, which are no test of the changes, it grew the metal in 19 of the 24 that did (RPBE in 4, and rev-vdW-DF2 in 2 if every adsorbate crowds every other), and wrongly in 3 of the 11 that didn't. It was off by 78 K (16%; +58 K) in 18 lowest reported temperatures of growth, against 47 K for guessing, and by 267 K (50%; +255 K) in 8 of decomposition, or 126 K (24%; +37 K) with graphite, against 86 K. Temperatures outside 50 to 650 °C count as those ends, and without graphite 9 of the 15 precursors didn't decompose below 650 °C. Most of the processes that grew the metal burn the ligands of Ru, Rh or Ir, and none confirms the model's growth from a chloride, or of a silicide or an aluminide.", "The model also missed our pass mark on published processes for Co, Cu, Ni, Pt, W and four nitrides, with no silicide or aluminide among them. They were listed beforehand, but the model was then changed after runs on closely related cycles, and a few weren't calculated. In rev-vdW-DF2 it grew the metal in 13 of 15 that did (7 if every adsorbate crowds every other, and 4 in RPBE), though two of those were only a Cu precursor's own decomposition. The count stayed at 13 until more of nitrogen's steps were added, which made it 14, but that came after these results had been seen, so the gain is no test. It grew the metal in just 2 of 12 more that had been set aside as poorer tests. It grew a conducting nitride in 2 of 10 that did, and only from 450 °C. Of 28 that gave an oxide, another nitride or nothing, it wrongly grew the conductor in 11 (4 with that crowding), and nothing in 14. With O₂ or O₃ as the only co-reactant, all 12 processes of Co, Cu, Ni and W really gave oxides, but it gave the metal in 7. It was off by a mean 122 K (23% of the absolute temperature; +89 K with its sign) in 11 lowest reported temperatures of growth, most of all on the nitrides, against 79 K for guessing their median. In 11 temperatures of decomposition, many only bounds and none on Cu or Ni, it was off by 264 K (51%; +264 K), or 135 K (26%; +84 K) with graphite, against 66 K. Those figures count as 650 °C the 2 that didn't grow below that, and the 7 that didn't decompose (1 with graphite).", "Against the tabulated enthalpies of 26 whole reactions of 12 precursors (halides, carbonyls and RuO₄), for each molecule of precursor, the mean absolute error was 1.57 eV (47% of the mean size) in rev-vdW-DF2, 1.59 (47%) in r²SCAN+rVV10, 1.94 (57%) in optB88-vdW and 1.76 (52%) in RPBE. Every one was too far uphill in every method, so the methods' spread doesn't show this error. VASP repeated three of them in all but RPBE, and was a further 0.05 to 0.36 eV uphill (2% to 13% of the error). In rev-vdW-DF2, 93 differences between them of over 0.3 eV (5.1 on average) were 15% off, and 95% had the right sign. So rev-vdW-DF2 missed our pass mark (0.5 eV and 15%). For 3 that burn two precursors' ligands, the mean absolute error was 5.53 eV (8.9% of the mean size) in rev-vdW-DF2, 4.46 (7.1%) in r²SCAN+rVV10, 5.67 (9.1%) in optB88-vdW and 4.88 (7.8%) in RPBE. So rev-vdW-DF2 missed our pass mark (the same).", "Against 15 barriers of small molecules on Ru, Rh, Ir and NiAl, derived from measurements (three are those of functionals that match molecular beams, one of them RPBE), the mean absolute error was 0.41 eV (46% of the mean size) in rev-vdW-DF2, 0.50 (55%) in r²SCAN+rVV10, 0.35 (39%) in optB88-vdW and 0.16 (18%) in RPBE. On average rev-vdW-DF2 put the 7 from the gas 0.56 eV (77%) too low, the 5 splittings on the surface 0.29 eV (31%) too low and the 3 recombinations 0.28 eV (22%) too high. In rev-vdW-DF2, 29 differences between them of over 0.2 eV (0.87 on average) were 58% off, and 86% had the right sign. So rev-vdW-DF2 missed our pass mark (0.2 eV and 25%, with differences under 50% off and 85% right in sign). RPBE met it. Trends between faces are barely tested. No measured case had a halogen, a precursor or a large ligand, or was on Mo or a silicide.", "Against 9 binding energies of H, O and small molecules on Ru, Rh and Ir, derived from measurements, the mean absolute error was 0.33 eV (29% of the mean size) in rev-vdW-DF2, 0.49 (43%) in r²SCAN+rVV10, 0.33 (29%) in optB88-vdW and 0.29 (25%) in RPBE. In rev-vdW-DF2, all of them were too strong. RPBE's error is mostly that of NH₃ and two alkanes, which it binds too weakly or not at all. In rev-vdW-DF2, 7 differences between them of over 0.2 eV (0.61 on average) were 25% off, and 100% had the right sign. So rev-vdW-DF2 missed our pass mark (0.2 eV and 25%, with differences under 50% off and 85% right in sign). Trends between faces are barely tested. No measured case had a halogen, a precursor or a large ligand, or was on Mo or a compound."], "this_network": {"fragments": 55, "steps": {"with a saddle": 80, "with no saddle on their lowest proposed path": 1, "with an estimated top": 2, "dropped, since a fragment of theirs falls apart by itself": 1}, "layers": 12}, "how_steps_are_given": "Each functional's list is the reaction energy and the barrier (electronic, in eV), and log10 of the rate constant per second at 200, 300 and 400 °C. All are for the bare face, and count from reactants that lie apart, so crowding changes them. A rate is the constant times each reactant's coverage, and a landing's is for one site at its dose's pressure. The bonds and the prefactor are rev-vdW-DF2's, and the prefactor goes with the electronic barrier at 300 °C. The lists of fastest steps rank only scissions, chosen transfers and desorption, and not additions or most other reverse steps, which may be faster.", "cycle": {"simulation": "rev-vdW-DF2's at 250 °C", "outcome": "self-limited growth, with solid MoC favoured", "its last cycle's balance for each Mo atom, to two figures, without traces but with side reactions, which an endless supply of gas can make huge": "Mo(C6H6)2(g) + 1.8e+06 HCOOH(g) → Mo(s) + 0.064 C6H6(g) + 1.8e+06 CO2(g) + 15000 CO(g) + 1.8e+06 H2(g) + 15000 H2O(g)", "route": "One closed route along that cycle's net flows, for one unit of Mo. Others run beside it, so its net reaction needn't be the balance.", "net": {"reaction": "Mo(C6H6)2(g) + 12 HCOOH(g) → Mo(s) + 24 CO(g) + 18 H2(g)", "electronic energy, and free energy at 200, 300 and 400 °C with each gas at 1 bar, in eV": {"rev-vdW-DF2": [28.23, 3.97, -0.1, -4.19], "r²SCAN+rVV10": [30.66, 6.4, 2.33, -1.76], "optB88-vdW": [26.16, 1.9, -2.17, -6.26], "RPBE": [23.78, -0.48, -4.55, -8.64]}, "agreement": "The functionals disagree on the sign at 300 °C, where they differ by up to 6.88 eV, or 301% of its mean size.", "by_other_methods": {"about": "Enthalpy at 298 K, partly from measurement. The gases and the solid's free atoms are in each method, in Gaussians, with rev-vdW-DF2's vibrations. The atoms condense by their elements' measured enthalpies of sublimation (CRC Handbook, 2000), and a compound forms from its elements in rev-vdW-DF2. It has no spin–orbit coupling, whose lowering of a heavy atom would put deposition further downhill. No rate or simulation uses it. Against the tabulated enthalpies of 12 reductions of gaseous halides and oxides by H₂, the mean absolute error was 0.46 eV (20% of the mean size) in ωB97M-V, 0.55 (23%) in ωB97M(2) and 0.35 (15%) in CCSD(T). So ωB97M-V missed our pass mark (0.5 eV and 15%). On the 26 reactions by which the slabs' methods were checked, the mean absolute error was 0.72 eV (21% of the mean size) in ωB97M-V, 0.85 (25%) in ωB97M(2) and 0.32 (9.4%) in CCSD(T). On the 3 that burn ligands, the mean absolute error was 1.68 eV (2.7% of the mean size) in ωB97M-V, 1.68 (2.7%) in ωB97M(2) and 0.32 (2.1%) in CCSD(T) (on the 1 that gave a value). No scored case had Rh or Ir.", "enthalpy_at_25_°C_eV": {"CCSD(T)": 15.56, "ωB97M-V": 16.93, "ωB97M(2)": 16.9}}}, "doses": [{"dose": "Mo(C6H6)2", "sum": "Mo(C6H6)2(g) → Mo(s) + 6 H2(g) + 6 C2*", "steps": [{"step": "Mo(C6H6)2(g) → Mo(C6H6)2*", "rev-vdW-DF2": [-1.42, 0.0, 3.7, 3.7, 3.6], "r²SCAN+rVV10": [-1.73, 0.0, 3.7, 3.7, 3.6], "optB88-vdW": [-1.37, 0.0, 3.7, 3.7, 3.6], "RPBE": [0.3, 0.3, -2.8, -2.2, -1.8]}, {"step": "Mo(C6H6)2* → Mo(cyclo[CCHCHCHCHCH])(C6H6)* + H*", "rev-vdW-DF2": [-3.91, 0.54, 8.9, 9.8, 10.3], "r²SCAN+rVV10": [-4.18, 0.61, 8.2, 9.1, 9.8], "optB88-vdW": [-3.75, 0.56, 8.7, 9.6, 10.2], "RPBE": [-2.92, 0.63, 8.0, 9.0, 9.7], "bonds_at_the_saddle": "C–H 1.66 Å", "log10_prefactor": 14.5}, {"step": "Mo(cyclo[CCHCHCHCHCH])(C6H6)* → Mo(C6H6)* + cyclo[CCHCHCHCHCH]*", "rev-vdW-DF2": [-0.22, 0.19, 11.1, 11.4, 11.5], "r²SCAN+rVV10": [-0.32, 0.11, 11.9, 12.0, 12.1], "optB88-vdW": [-0.17, 0.35, 9.5, 10.0, 10.4], "RPBE": [-0.56, 0.38, 9.1, 9.7, 10.1], "bonds_at_the_saddle": "Mo–C 3.35 Å", "log10_prefactor": 13.0}, {"step": "Mo(C6H6)* → Mo(cyclo[CCHCHCHCHCH])* + H*", "rev-vdW-DF2": [-0.16, 0.82, 5.8, 6.9, 7.8], "r²SCAN+rVV10": [-0.26, 0.86, 5.3, 6.6, 7.5], "optB88-vdW": [-0.06, 0.94, 4.6, 5.9, 6.9], "RPBE": [0.25, 1.28, 0.9, 2.9, 4.3], "bonds_at_the_saddle": "C–H 1.74 Å", "log10_prefactor": 14.1}, {"step": "Mo(cyclo[CCHCHCHCHCH])* → Mo* + cyclo[CCHCHCHCHCH]*", "note": "Its lowest proposed path had no saddle. Any further barrier is the height of a pose on that path over the lowest one.", "rev-vdW-DF2": [0.67, 3.1, 5.1, 6.6], "r²SCAN+rVV10": [0.7, 1.19, 2.4, 4.5, 6.1], "optB88-vdW": [0.7, 1.16, 2.6, 4.8, 6.3], "RPBE": [0.77, 1.26, 1.6, 3.9, 5.5], "log10_prefactor": 15.0}, {"step": "cyclo[CCHCHCHCHCH]* → CHCHCHCHCCH*", "times": "2", "rev-vdW-DF2": [-0.45, 0.55, 7.7, 8.7, 9.4], "r²SCAN+rVV10": [-0.5, 0.58, 7.4, 8.4, 9.2], "optB88-vdW": [-0.41, 0.58, 7.4, 8.4, 9.2], "RPBE": [-0.4, 0.6, 7.3, 8.3, 9.1], "bonds_at_the_saddle": "C–C 2.07 Å", "log10_prefactor": 13.6}, {"step": "CHCHCHCHCCH* → CHCCHCHCCH* + H*", "times": "2", "rev-vdW-DF2": [-1.06, 0.15, 13.0, 13.0, 13.0], "r²SCAN+rVV10": [-1.14, 0.17, 12.8, 12.8, 12.8], "optB88-vdW": [-0.9, 0.35, 10.9, 11.2, 11.5], "RPBE": [-0.81, 0.44, 9.9, 10.4, 10.8], "bonds_at_the_saddle": "C–H 1.43 Å", "log10_prefactor": 14.3}, {"step": "CHCCHCHCCH* → CHCCHCHCC* + H*", "times": "2", "rev-vdW-DF2": [-0.26, 0.56, 8.4, 9.2, 9.9], "r²SCAN+rVV10": [-0.31, 0.57, 8.2, 9.1, 9.8], "optB88-vdW": [-0.26, 0.59, 8.0, 8.9, 9.6], "RPBE": [-0.29, 0.56, 8.3, 9.2, 9.8], "bonds_at_the_saddle": "C–H 1.54 Å", "log10_prefactor": 14.1}, {"step": "CHCCHCHCC* → CCCHCHCC* + H*", "times": "2", "rev-vdW-DF2": [-0.22, 0.54, 8.5, 9.3, 10.0], "r²SCAN+rVV10": [-0.27, 0.54, 8.5, 9.4, 10.0], "optB88-vdW": [-0.22, 0.58, 8.1, 9.0, 9.7], "RPBE": [-0.25, 0.55, 8.4, 9.3, 9.9], "bonds_at_the_saddle": "C–H 1.52 Å", "log10_prefactor": 14.1}, {"step": "CCCHCHCC* → CHCHCC* + C2*", "times": "2", "rev-vdW-DF2": [-0.01, 1.27, 0.2, 2.4, 4.1], "r²SCAN+rVV10": [-0.14, 1.25, 0.3, 2.6, 4.2], "optB88-vdW": [0.0, 1.31, -0.3, 2.0, 3.7], "RPBE": [-0.04, 1.34, -0.6, 1.8, 3.5], "bonds_at_the_saddle": "C–C 1.68 Å", "log10_prefactor": 13.6}, {"step": "CHCHCC* → C2H2* + C2*", "times": "2", "rev-vdW-DF2": [-0.66, 0.55, 7.6, 8.5, 9.2], "r²SCAN+rVV10": [-0.75, 0.56, 7.5, 8.5, 9.2], "optB88-vdW": [-0.54, 0.57, 7.4, 8.4, 9.1], "RPBE": [-0.45, 0.58, 7.3, 8.3, 9.0], "bonds_at_the_saddle": "C–C 1.86 Å", "log10_prefactor": 13.4}, {"step": "C2H2* → CHC* + H*", "times": "2", "rev-vdW-DF2": [-0.32, 0.51, 8.8, 9.6, 10.2], "r²SCAN+rVV10": [-0.39, 0.51, 8.8, 9.6, 10.1], "optB88-vdW": [-0.33, 0.54, 8.4, 9.3, 9.9], "RPBE": [-0.34, 0.52, 8.7, 9.5, 10.1], "bonds_at_the_saddle": "C–H 1.56 Å", "log10_prefactor": 14.1}, {"step": "CHC* → C2* + H*", "times": "2", "rev-vdW-DF2": [-0.3, 0.45, 9.4, 10.1, 10.6], "r²SCAN+rVV10": [-0.37, 0.44, 9.4, 10.1, 10.6], "optB88-vdW": [-0.32, 0.48, 9.1, 9.8, 10.3], "RPBE": [-0.32, 0.45, 9.3, 10.0, 10.5], "bonds_at_the_saddle": "C–H 1.50 Å", "log10_prefactor": 14.0}, {"step": "2 H* → H2*", "times": "6", "rev-vdW-DF2": [0.9, 1.0, 2.9, 4.7, 6.0], "r²SCAN+rVV10": [1.05, 1.12, 1.6, 3.7, 5.1], "optB88-vdW": [0.91, 1.03, 2.6, 4.5, 5.8], "RPBE": [0.9, 1.0, 2.9, 4.7, 6.0], "bonds_at_the_saddle": "H–H 1.21 Å", "log10_prefactor": 13.5}, {"step": "H2* → H2(g)", "times": "6", "rev-vdW-DF2": [0.22, 0.22, 12.4, 12.7, 12.9], "r²SCAN+rVV10": [0.3, 0.3, 11.6, 12.0, 12.3], "optB88-vdW": [0.19, 0.19, 12.8, 13.0, 13.1], "RPBE": [0.03, 0.03, 13.0, 13.1, 13.1], "log10_prefactor": 14.7}, {"step": "Mo* → Mo(s)", "reaction_energy_eV": {"rev-vdW-DF2": -0.21, "r²SCAN+rVV10": -0.24, "optB88-vdW": -0.19, "RPBE": -0.17}}]}, {"dose": "HCOOH", "sum": "12 HCOOH(g) + 6 C2* → 24 CO(g) + 12 H2(g)", "steps": [{"step": "HCOOH(g) → HCOOH*", "times": "12", "rev-vdW-DF2": [-1.72, 0.0, 5.1, 5.0, 5.0], "r²SCAN+rVV10": [-1.97, 0.0, 5.1, 5.0, 5.0], "optB88-vdW": [-1.77, 0.0, 5.1, 5.0, 5.0], "RPBE": [-0.9, 0.0, 5.1, 5.0, 5.0]}, {"step": "HCOOH* → HCO* + OH*", "times": "12", "rev-vdW-DF2": [-0.77, 0.11, 12.4, 12.5, 12.6], "r²SCAN+rVV10": [-0.86, 0.14, 12.1, 12.3, 12.4], "optB88-vdW": [-0.74, 0.08, 12.7, 12.8, 12.9], "RPBE": [-0.73, 0.08, 12.7, 12.8, 12.9], "bonds_at_the_saddle": "C–O 1.86 Å", "log10_prefactor": 13.5}, {"step": "HCO* → CO* + H*", "times": "12", "rev-vdW-DF2": [-0.59, 0.1, 12.9, 12.9, 13.0], "r²SCAN+rVV10": [-0.62, 0.1, 12.9, 12.9, 13.0], "optB88-vdW": [-0.56, 0.15, 12.4, 12.5, 12.6], "RPBE": [-0.56, 0.12, 12.7, 12.8, 12.8], "bonds_at_the_saddle": "C–H 1.41 Å", "log10_prefactor": 13.8}, {"step": "OH* → H* + O*", "times": "12", "rev-vdW-DF2": [-0.62, 0.87, 5.6, 7.0, 7.9], "r²SCAN+rVV10": [-0.64, 0.98, 4.5, 6.0, 7.1], "optB88-vdW": [-0.6, 0.94, 4.9, 6.4, 7.4], "RPBE": [-0.4, 1.01, 4.2, 5.7, 6.9], "bonds_at_the_saddle": "O–H 1.35 Å", "log10_prefactor": 14.6}, {"step": "C2* + O* → CCO*", "times": "6", "rev-vdW-DF2": [1.1, 1.76, -5.7, -2.5, -0.2], "r²SCAN+rVV10": [1.18, 1.82, -6.4, -3.0, -0.7], "optB88-vdW": [1.12, 1.76, -5.7, -2.5, -0.2], "RPBE": [0.87, 1.62, -4.3, -1.2, 0.9], "bonds_at_the_saddle": "C–O 1.70 Å", "log10_prefactor": 13.0}, {"step": "CCO* → CO* + C*", "times": "6", "rev-vdW-DF2": [0.58, 0.72, 5.8, 7.1, 8.0], "r²SCAN+rVV10": [0.63, 0.75, 5.5, 6.9, 7.8], "optB88-vdW": [0.54, 0.69, 6.2, 7.4, 8.3], "RPBE": [0.52, 0.65, 6.6, 7.7, 8.6], "bonds_at_the_saddle": "C–C 2.15 Å", "log10_prefactor": 13.5}, {"step": "C* + O* → CO*", "times": "6", "rev-vdW-DF2": [0.9, 1.55, -2.9, -0.1, 1.9], "r²SCAN+rVV10": [0.99, 1.65, -4.0, -1.0, 1.2], "optB88-vdW": [0.9, 1.55, -3.0, -0.1, 1.9], "RPBE": [0.62, 1.44, -1.8, 0.8, 2.7], "bonds_at_the_saddle": "C–O 1.76 Å", "log10_prefactor": 13.5}, {"step": "CO* → CO(g)", "times": "24", "rev-vdW-DF2": [2.03, 2.03, -5.0, -1.3, 1.3], "r²SCAN+rVV10": [2.18, 2.18, -6.6, -2.6, 0.1], "optB88-vdW": [1.92, 1.92, -3.8, -0.3, 2.1], "RPBE": [1.42, 1.42, 1.5, 4.0, 5.8], "log10_prefactor": 16.6}, {"step": "2 H* → H2*", "times": "12", "values": "as above"}, {"step": "H2* → H2(g)", "times": "12", "values": "as above"}]}]}, "competing_reactions": {"fastest_steps_of_each_reactant_and_ligand": {"Mo(C6H6)2*": [{"step": "Mo(C6H6)2* → Mo(cyclo[CCHCHCHCHCH])(C6H6)* + H*", "values": "as above"}, {"step": "Mo(C6H6)2* → Mo(C6H6)2(g)", "rev-vdW-DF2": [1.42, 1.42, 1.2, 3.9, 5.7], "r²SCAN+rVV10": [1.73, 1.73, -2.1, 1.1, 3.3], "optB88-vdW": [1.37, 1.37, 1.7, 4.3, 6.0], "RPBE": [-0.3, 0.0, 13.0, 13.1, 13.1], "log10_prefactor": 16.3}, {"step": "Mo(C6H6)2* → Mo(C6H6)* + C6H6*", "note": "Its top isn't a converged saddle, but is held where a learned potential's was.", "rev-vdW-DF2": [-4.2, -3.0, -0.2, 1.8], "r²SCAN+rVV10": [-4.49, -3.0, -0.2, 1.8], "optB88-vdW": [-4.08, 1.53, -2.6, 0.1, 2.0], "RPBE": [-3.66, 1.53, -2.7, 0.1, 2.0], "log10_prefactor": 13.5}], "HCOOH*": [{"step": "HCOOH* → HCO* + OH*", "values": "as above"}, {"step": "HCOOH* → COOH* + H*", "rev-vdW-DF2": [-0.33, 0.38, 9.8, 10.3, 10.7], "r²SCAN+rVV10": [-0.42, 0.37, 9.9, 10.4, 10.7], "optB88-vdW": [-0.3, 0.45, 9.0, 9.7, 10.2], "RPBE": [-0.36, 0.4, 9.5, 10.1, 10.5], "bonds_at_the_saddle": "C–H 1.31 Å", "log10_prefactor": 13.6}, {"step": "HCOOH* → HCOO* + H*", "rev-vdW-DF2": [-1.06, 0.5, 9.0, 9.6, 10.1], "r²SCAN+rVV10": [-1.19, 0.52, 8.8, 9.5, 9.9], "optB88-vdW": [-1.1, 0.6, 7.9, 8.8, 9.4], "RPBE": [-1.08, 0.61, 7.8, 8.7, 9.3], "bonds_at_the_saddle": "O–H 1.30 Å", "log10_prefactor": 14.0}, {"step": "HCOOH* → HCOOH(g)", "rev-vdW-DF2": [1.72, 1.72, -1.0, 2.1, 4.3], "r²SCAN+rVV10": [1.97, 1.97, -3.7, -0.1, 2.4], "optB88-vdW": [1.77, 1.77, -1.5, 1.7, 3.9], "RPBE": [0.9, 0.9, 7.7, 9.3, 10.4], "log10_prefactor": 17.3}], "C6H6*": [{"step": "C6H6* → cyclo[CCHCHCHCHCH]* + H*", "rev-vdW-DF2": [0.07, 1.04, 3.4, 5.2, 6.5], "r²SCAN+rVV10": [-0.01, 1.14, 2.3, 4.3, 5.7], "optB88-vdW": [0.16, 0.98, 4.1, 5.7, 6.9], "RPBE": [0.18, 1.01, 3.7, 5.5, 6.7], "bonds_at_the_saddle": "C–H 1.78 Å", "log10_prefactor": 14.3}, {"step": "C6H6* → C6H6(g)", "rev-vdW-DF2": [1.95, 1.95, -4.7, -1.0, 1.5], "r²SCAN+rVV10": [2.27, 2.27, -8.1, -3.8, -0.8], "optB88-vdW": [1.79, 1.79, -3.0, 0.4, 2.8], "RPBE": [0.43, 0.43, 11.5, 12.4, 13.0], "log10_prefactor": 16.2}]}, "the_precursor_alone": {"about": "One dose and purge of the precursor on the clean face at 400 °C, in rev-vdW-DF2's simulation.", "gases_given_off_less_taken_up_per_nm2": {"H2(g)": 6.0, "Mo(C6H6)2(g)": -1.0}, "left_on_each_nm2": {"C2*": 5.8, "Mo*": 0.97, "CCCHCHCC*": 0.084}, "one_of_its_routes": "Mo(C6H6)2(g) → Mo(s) + 6 H2(g) + 6 C2*", "steps": [{"step": "Mo(C6H6)2(g) → Mo(C6H6)2*", "values": "as above"}, {"step": "Mo(C6H6)2* → Mo(cyclo[CCHCHCHCHCH])(C6H6)* + H*", "values": "as above"}, {"step": "Mo(cyclo[CCHCHCHCHCH])(C6H6)* → Mo(C6H6)* + cyclo[CCHCHCHCHCH]*", "values": "as above"}, {"step": "Mo(C6H6)* → Mo(cyclo[CCHCHCHCHCH])* + H*", "values": "as above"}, {"step": "Mo(cyclo[CCHCHCHCHCH])* → Mo* + cyclo[CCHCHCHCHCH]*", "values": "as above"}, {"step": "cyclo[CCHCHCHCHCH]* → CHCHCHCHCCH*", "times": "2", "values": "as above"}, {"step": "CHCHCHCHCCH* → CHCCHCHCCH* + H*", "times": "2", "values": "as above"}, {"step": "CHCCHCHCCH* → CHCCHCHCC* + H*", "times": "2", "values": "as above"}, {"step": "CHCCHCHCC* → CCCHCHCC* + H*", "times": "2", "values": "as above"}, {"step": "CCCHCHCC* → CHCHCC* + C2*", "times": "2", "values": "as above"}, {"step": "CHCHCC* → C2H2* + C2*", "times": "2", "values": "as above"}, {"step": "C2H2* → CHC* + H*", "times": "2", "values": "as above"}, {"step": "CHC* → C2* + H*", "times": "2", "values": "as above"}, {"step": "2 H* → H2*", "times": "6", "values": "as above"}, {"step": "H2* → H2(g)", "times": "6", "values": "as above"}, {"step": "Mo* → Mo(s)", "values": "as above"}]}, "by_thermodynamics": {"about": "Each reactant's most favourable overall reaction by itself or with the film, whatever its rate, among the calculated solids and this network's gases, by rev-vdW-DF2's free energy at 300 °C.", "Mo(C6H6)2": {"reaction": "23 Mo(s) + Mo(C6H6)2(g) → 12 Mo2C(s) + 6 H2(g)", "electronic energy, and free energy at 200, 300 and 400 °C with each gas at 1 bar, in eV": {"rev-vdW-DF2": [-8.55, -12.9, -13.48, -14.09], "r²SCAN+rVV10": [-7.4, -11.75, -12.33, -12.94], "optB88-vdW": [-7.96, -12.31, -12.89, -13.5], "RPBE": [-5.19, -9.54, -10.11, -10.73]}, "agreement": "The functionals agree on the sign at 300 °C, where they differ by up to 3.37 eV, or 28% of its mean size."}, "HCOOH": {"reaction": "3 Mo(s) + HCOOH(g) → Mo2C(s) + MoO2(s) + H2(g)", "electronic energy, and free energy at 200, 300 and 400 °C with each gas at 1 bar, in eV": {"rev-vdW-DF2": [-2.92, -2.76, -2.68, -2.61], "r²SCAN+rVV10": [-3.05, -2.89, -2.81, -2.74], "optB88-vdW": [-3.18, -3.03, -2.95, -2.87], "RPBE": [-1.71, -1.48, -1.4]}}}, "decomposition_in_the_gas": {"method": "Single points in Gaussian bases in our DFT code, on PBE0-D3(BJ) structures, for the single steps that a search with the learned potential OrbMol-v2 found likeliest. Saddles have transition-state theory's rates, and bonds that break without one a ceiling, from rejoining at every collision. The rates are for 10 Pa of the vapour in 100 Pa of N2, and are forward ones alone, so less is lost where the products rejoin. Surfaces, chains and routes of several steps aren't counted, and can be far faster. Against 5 measured rates of silanes' and aluminium alkyls' eliminations at high pressure, the rates were off by a mean factor of 18.1 in ωB97M-V, 19.8 in PBE0-D3(BJ) and 86.0 in r²SCAN-D4. As free-energy barriers, in ωB97M-V, 8 differences between them of over 0.2 eV (0.68 on average) were 29% off, and 100% had the right sign. So ωB97M-V missed our pass mark (tenfold, with differences under 50% off and 85% right in sign). No transition metal's rate was checked, nor the slowing at low pressure. These rates aren't in the simulation.", "Mo(C6H6)2": {"fastest_at_400_°C": "Mo(C6H6)2 → Mo(C6H6) + C6H6", "doubts": ["Some of these results are doubtful; see the notes after them."], "log10 of a ceiling on the calculated channels' forward rate per second at 200, 300 and 400 °C": {"ωB97M-V": [-17.1, -10.8, -6.5], "PBE0-D3(BJ)": [-18.5, -12.0, -7.5], "r²SCAN-D4": [-19.0, -12.4, -7.8], "ωB97M(2)": [-22.4, -15.2, -10.2], "CCSD(T)": [-21.3, -14.3, -9.4]}, "notes_on_the_results": {"doubts": ["ωB97M-V's energy of Mo(C6H6)2 → Mo(C6H6) + C6H6 is 38 kJ/mol below CCSD(T)'s 370 (both electronic), so the main value is unsure."]}}, "HCOOH": {"fastest_at_400_°C": "HCOOH → H2O + CO", "log10 of the calculated channels' forward rate per second at 200, 300 and 400 °C": {"ωB97M-V": [-18.4, -13.1, -9.4], "PBE0-D3(BJ)": [-18.0, -12.8, -9.1], "r²SCAN-D4": [-16.7, -11.7, -8.2], "ωB97M(2)": [-18.3, -13.0, -9.3], "CCSD(T)": [-18.4, -13.1, -9.3]}}}}, "simulated_growth": {"about": "Simulated every 25 °C. Growth is the metal's atoms a nm² in the last cycle, and counts from 0.15. It's unlimited, as in chemical vapour deposition, if it's over 30 or if a dose of the precursor by itself still deposits over a quarter as much after 200 to 1,900 s of it, on the shared steps, which lack any traps or routes that this cycle's add. That deposit may then still be changing, by tenfold or more. What one reactant deposits otherwise is named at about that share, and etching is a net loss of the metal. Such rates assume an endless supply of gas. Self-limited growth needn't be saturated, since the cycle may clear the residues that stop a reactant by itself. A window is where growth is self-limited, the metal's share of the deposit is within 9 at.% of the film's, the precursor doesn't go on depositing with its residues, and no foreign solid is named. One is named only if it's favoured at the end of every dose (in unlimited growth, of the precursor's), among the elements and the incomplete set of compounds, nearly all binary, that were calculated. The face also has to hold over one atom a nm² of each of its foreign elements, even if only in whole ligands, so a solid may be favoured within a window too. Of several, the one that gains most for each of its atoms is named, though another may be more stable. All four functionals put every checked deposition from a halide, a carbonyl or RuO4 too far uphill, by about half of its enthalpy's mean size, so a lack of growth, or etching, may be false even where they agree.", "doubt": "The precursor's carbon has no sink in the model's main runs, so any that stays shuts the face, and limits the growth by assumption. A lack of deposition by the precursor alone, or a window's upper end, is therefore no sign that it's stable. In the other limit, if its carbon can also become graphite with no barrier, which may be too easy, the precursor alone first goes on depositing at 250 °C in rev-vdW-DF2. Only bare C atoms and chains become graphite, so any other fragments can jam the face, and delay that by over 100 K. Near or below the simulated amounts of O*, DFT's layers rebuild the face or react, so their saturation is unsure, and a real face may go on reacting.", "rev-vdW-DF2": {"outcomes": {"50 °C": "no growth of Mo, with solid Mo2C favoured", "75 to 100 °C": "no growth of Mo, with solid MoO2 favoured", "125 to 150 °C": "no growth of Mo, with solid C favoured", "175 °C": "self-limited growth, with solid MoO2 favoured", "200 to 275 °C": "self-limited growth, with solid MoC favoured", "300 to 350 °C": "no growth of Mo, with solid MoC favoured", "375 to 450 °C": "self-limited growth, with solid MoC favoured", "475 to 525 °C": "self-limited growth, with solid Mo2C favoured", "550 to 650 °C": "self-limited growth"}, "°C": [100, 150, 200, 250, 300, 350, 400], "Mo in a cycle": [0, 0, 0.44, 0.27, 0.12, 0.15, 0.2], "Mo from the precursor alone, with no sink for its carbon": [0, 0, 0, 0, 0, 0, 0], "Mo from the precursor alone, if its residues can form solids, and its carbon graphite, with no barrier": [0, 0, 0.11, 0.17, 0.28, 0.41, 0.6], "C left in broken ligands by its first dose": [16, 17, 15, 14, 13, 12, 12], "at_150_°C_where_the_cycles_give_no_growth": {"left_on_each_nm2": {"O*": 23, "CCO*": 3.9, "CCCHCHCC*": 1.2, "Mo*": 0.12}, "most_limiting_step": "C* + O* → CO*, in the dose and purge of HCOOH. Its barrier on the bare face is 1.55 eV. Made ten times faster both ways, it raises the growth a few cycles later from 0.0027 to 0.096, the most of 28 tried that pile up no residue. Over the last 20 of 200 more cycles the mean growth is 0.095 with that haste, and 0.038 without."}}, "r²SCAN+rVV10": {"outcomes": {"50 °C": "no growth of Mo, with solid Mo2C favoured", "75 to 125 °C": "no growth of Mo, with solid MoO2 favoured", "150 °C": "no growth of Mo, with solid C favoured", "175 to 225 °C": "no growth of Mo, with solid MoO2 favoured", "250 to 300 °C": "self-limited growth, with solid MoC favoured", "325 to 425 °C": "no growth of Mo, with solid MoC favoured", "450 to 475 °C": "self-limited growth, with solid MoC favoured", "500 to 525 °C": "self-limited growth, with solid Mo2C favoured", "550 to 650 °C": "self-limited growth"}, "°C": [100, 150, 200, 250, 300, 350, 400], "Mo in a cycle": [0, 0, 0.02, 0.2, 0.24, 0.077, 0.11], "Mo from the precursor alone, with no sink for its carbon": [0, 0, 0, 0, 0, 0, 0], "Mo from the precursor alone, if its residues can form solids, and its carbon graphite, with no barrier": [0.01, 0, 0.057, 0.096, 0.16, 0.23, 0.35], "C left in broken ligands by its first dose": [16, 14, 13, 13, 13, 12, 12], "at_225_°C_where_the_cycles_give_no_growth": {"left_on_each_nm2": {"O*": 12, "C2*": 4.8, "CCO*": 0.57, "CO2*": 0.34}, "most_limiting_step": "C* + O* → CO*, in the dose and purge of HCOOH. Its barrier on the bare face is 1.65 eV. Made ten times faster both ways, it raises the growth a few cycles later from 0.062 to 0.34, the most of 27 tried that pile up no residue. Over the last 20 of 200 more cycles the mean growth is 0.34 with that haste, and 0.062 without."}}, "optB88-vdW": {"outcomes": {"50 to 150 °C": "no growth of Mo, with solid MoO2 favoured", "175 to 200 °C": "self-limited growth, with solid MoO2 favoured", "225 to 425 °C": "self-limited growth, with solid MoC favoured", "450 to 575 °C": "self-limited growth, with solid Mo2C favoured", "600 to 650 °C": "self-limited growth"}, "°C": [100, 150, 200, 250, 300, 350, 400], "Mo in a cycle": [0.016, 0.11, 0.83, 0.8, 0.47, 0.46, 0.38], "Mo from the precursor alone, with no sink for its carbon": [0, 0, 0, 0, 0, 0, 0], "Mo from the precursor alone, if its residues can form solids, and its carbon graphite, with no barrier": [0, 0, 0, 1.0, 1.2, 1.4, 1.6], "C left in broken ligands by its first dose": [14, 14, 14, 14, 14, 13, 13], "at_150_°C_where_the_cycles_give_no_growth": {"left_on_each_nm2": {"O*": 21, "C2*": 2.2, "CCO*": 2.0, "C*": 0.88}, "most_limiting_step": "Mo(C6H6)* → Mo* + C6H6*, in the dose and purge of Mo(C6H6)2. Its barrier on the bare face is 0.97 eV. Made ten times faster both ways, it raises the growth a few cycles later from 0.11 to 0.22, the most of 27 tried that pile up no residue. Over the last 20 of 200 more cycles the mean growth is 0.22 with that haste, and 0.11 without. It makes a bare adatom, which real growth may not need."}}, "RPBE": {"outcomes": {"50 °C": "no growth of Mo, with solid MoO2 favoured", "75 to 100 °C": "no growth of Mo", "125 to 375 °C": "no growth of Mo, with solid Mo2C favoured", "400 °C": "no growth of Mo", "425 to 650 °C": "no growth of Mo, with solid Mo4O11 favoured"}, "°C": [100, 150, 200, 250, 300, 350, 400], "Mo in a cycle": [0, 0, 0, 0, 0, 0, 0], "Mo from the precursor alone, with no sink for its carbon": [0, 0, 0, 0, 0, 0, 0], "Mo from the precursor alone, if its residues can form solids, and its carbon graphite, with no barrier": [0, 0, 0, 0, 0, 0, 0], "C left in broken ligands by its first dose": [0, 0, 0, 0, 0, 0, 0], "at_400_°C_where_the_cycles_give_no_growth": {"left_on_each_nm2": {"O*": 10, "Mo*": 1.9}, "most_limiting_step": "Mo(C6H6)2* → Mo(cyclo[CCHCHCHCHCH])(C6H6)* + H*, in the dose and purge of Mo(C6H6)2. Its barrier on the bare face is 0.63 eV. Made ten times faster both ways, it raises the growth a few cycles later from 0.00019 to 0.0019, the most of 47 tried that pile up no residue. Over the last 20 of 200 more cycles the mean growth is 0.0019 with that haste, and 0.00019 without."}}, "rev-vdW-DF2, if every adsorbate crowds every other": {"50 to 200 °C": "no growth of Mo, with solid C favoured", "225 to 650 °C": "no growth of Mo, with solid MoO2 favoured"}}, "one_simulated_cycle": {"about": "Cycle 4 of rev-vdW-DF2's simulation at 250 °C, on each nm². Only the largest amounts are given.", "doses": [{"dose": "Mo(C6H6)2", "gases_given_off_less_taken_up": {"H2(g)": 1.6, "CO2(g)": 1.1, "CO(g)": 0.32, "Mo(C6H6)2(g)": -0.27, "C6H6(g)": 0.017}, "left_after_its_purge": {"O*": 12, "C2*": 5.8, "Mo*": 0.35}}, {"dose": "HCOOH", "gases_given_off_less_taken_up": {"HCOOH(g)": -500000, "H2(g)": 490000, "CO2(g)": 490000, "CO(g)": 4100, "H2O(g)": 4100}, "left_after_its_purge": {"O*": 12, "C2*": 4.3, "CO2*": 1.2, "Mo*": 0.35, "C*": 0.12}}]}, "simulated_window_up_to_400_°C": {"rev-vdW-DF2": "none", "r²SCAN+rVV10": "none", "optB88-vdW": "none", "RPBE": "none", "agreement": "No functional has one.", "rev-vdW-DF2, if every adsorbate crowds every other": "none", "self-limited growth, without the window's other conditions": {"rev-vdW-DF2": "175 to 275 and 375 to 400 °C", "r²SCAN+rVV10": "250 to 300 °C", "optB88-vdW": "175 to 400 °C", "RPBE": "none"}}}